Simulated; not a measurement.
{"material": "amorphous Sn₅₆Al₃₁Mg₁₃ oxide", "family": "amorphous oxide semiconductors", "design": {"base": "Sn", "second": "Al", "second_percent": 31, "third": "Mg", "third_percent": 13, "fourth": null, "fourth_percent": 0}, "nominal_atomic_percent": {"Al": 11.42, "Mg": 4.79, "O": 63.17, "Sn": 20.63}, "method": "One cell of this glass, which learned potentials quenched from the melt and DFT then relaxed. One cell's values scatter about the glass's. Springs kept the hot anions from pairing. So fast a quench leaves more disorder than a real glass has, and the composition may really crystallise or unmix. VASP then calculated the cells in r²SCAN+rVV10 at one k-point, without spin. A cell counts as relaxed if no force is over 0.15 eV/Å. A learned potential proposes how the ions follow a strain or a field, and directions in which it slides are pinned. That can leave one cell's modulus a fifth too high. The moduli are Voigt's averages, an upper bound. Neighbours are counted within 1.32 times the cation's usual distance to its three nearest anions, and their means are over the cations. The mean bond length averages each kind of bond's median. The formation energy is from the elements' crystals and molecules, whose runs had their own cutoff and k-meshes, with no correction. The electrons' responses are plain r²SCAN's. The spectrum is of independent electrons on a finer mesh, with the empty bands raised by HSE06's shift. Tauc's line is fitted where α is 30,000 to 200,000 per cm, and no gap is given where it ends well below the cells' lowest transitions. The index is at 633 nm, from ε∞ in a finite field, with that spectrum's dispersion.", "check_against_measurements": {"summary": "Against measurements on dense films and bulk glasses of oxides and oxynitrides, this method's mean error, and its root-mean-square error in a change, were: density 1% low and 5% (45 cases); Young's modulus 18% low and 21% (29 cases); index 1% high and 3% (34 cases); dielectric constant κ 3% low and 37% (76 cases); Tauc gap 13% low and 23% (31 cases, and 1 with no value). Over amorphous materials of all sorts, they were 1% high and 2% for 50 bond lengths, and 1% high and 13% for 53 coordination numbers. No formation energy or thermal conductivity was compared.", "properties": {"density": {"bar": "met", "least_change_taken_as_resolved": "12%"}, "Young's modulus": {"bar": "missed, with an error in a change of 21% (23% among films), against a bar of 11% and 64% for predicting no change", "least_change_taken_as_resolved": "26%"}, "refractive index": {"bar": "missed, with an error in a change of 4.1% among films, against a bar of 3.5% and 19% for predicting no change", "least_change_taken_as_resolved": "7%"}, "dielectric constant κ": {"bar": "missed, with an error in a change of 37% (45% among films), against a bar of 15% and 90% for predicting no change", "least_change_taken_as_resolved": "57%"}, "mean bond length": {"bar": "missed, with an error in a change of 2.7% among films, against a bar of 2% and 22% for predicting no change", "least_change_taken_as_resolved": "4%"}, "mean coordination number": {"bar": "missed, with an error in a change of 13% (15% among films), against a bar of 10% and 69% for predicting no change", "least_change_taken_as_resolved": "17%"}}}, "atoms_in_the_cell": {"Al": 10, "Mg": 5, "O": 62, "Sn": 21}, "density_g_per_cm3": 5.458, "youngs_modulus_gpa": 121.675, "mean_coordination": 5.389, "mean_bond_length_angstrom": 2.002, "formation_energy_ev_per_atom": -2.258, "static_dielectric_constant": 12.62, "refractive_index": 1.916, "bulk_modulus_gpa": 121.128, "shear_modulus_gpa": 45.654, "electronic_dielectric_constant": 3.55, "hse06_gap_between_levels_at_gamma_ev": 3.138, "failures": [], "structure_from_the_learned_potential": {"cubic_cell_side_angstrom": 10.568, "positions_angstrom": {"Al": [[4.28, 6.283, 2.074], [7.463, 0.993, 2.215], [4.512, 10.276, 5.58], [3.347, 9.811, 8.995], [7.367, 1.913, 5.08], [2.333, 5.078, 0.399], [2.865, 2.371, 9.428], [2.349, 0.414, 0.79], [1.761, 4.145, 3.006], [8.212, 7.411, 9.502]], "Mg": [[2.15, 4.947, 7.915], [7.32, 6.894, 2.035], [4.697, 3.484, 3.711], [1.916, 8.072, 0.834], [1.747, 7.315, 3.959]], "O": [[2.119, 0.725, 9.479], [3.355, 9.928, 6.869], [1.203, 5.45, 4.049], [2.792, 10.56, 2.526], [5.024, 9.334, 4.14], [5.797, 0.168, 1.624], [5.001, 5.507, 3.578], [0.828, 8.6, 5.818], [6.558, 7.264, 5.393], [7.821, 3.572, 8.56], [10.513, 10.371, 3.624], [0.773, 4.24, 1.462], [0.392, 3.02, 3.755], [8.632, 0.036, 1.265], [1.471, 0.994, 5.399], [0.359, 7.665, 2.405], [10.468, 0.475, 7.581], [7.048, 2.219, 0.754], [9.868, 3.622, 7.123], [8.092, 8.386, 3.087], [6.63, 4.881, 1.644], [6.603, 2.253, 6.648], [3.395, 9.497, 0.312], [6.141, 9.971, 6.279], [9.11, 4.368, 0.311], [8.906, 5.685, 2.858], [2.829, 2.829, 3.675], [1.726, 8.965, 8.756], [8.843, 6.362, 8.224], [4.097, 8.177, 8.415], [6.351, 5.192, 6.874], [8.77, 7.37, 0.622], [8.38, 3.782, 5.009], [1.211, 6.596, 7.502], [1.693, 3.897, 6.345], [4.341, 1.341, 5.126], [3.09, 7.66, 2.484], [8.811, 2.393, 2.422], [5.393, 3.246, 9.54], [0.695, 9.701, 0.659], [3.6, 1.842, 0.44], [9.547, 5.984, 5.785], [6.466, 2.685, 3.625], [2.168, 3.945, 9.629], [5.533, 7.603, 1.728], [8.867, 1.31, 5.905], [3.299, 7.16, 5.468], [7.747, 0.679, 8.897], [1.161, 6.404, 0.139], [3.088, 4.854, 2.013], [1.121, 1.61, 1.457], [7.419, 0.401, 3.974], [10.061, 1.686, 9.722], [8.811, 8.991, 6.007], [6.682, 8.245, 9.083], [9.478, 8.669, 8.794], [3.572, 2.436, 7.789], [4.959, 0.167, 9.039], [4.136, 5.417, 7.929], [4.405, 3.998, 5.668], [3.862, 6.166, 0.195], [6.807, 5.971, 9.771]], "Sn": [[5.323, 3.525, 7.493], [4.45, 9.259, 2.21], [7.13, 4.09, 10.408], [1.436, 1.235, 3.414], [8.273, 4.88, 6.982], [10.279, 10.424, 5.664], [0.021, 4.288, 5.263], [2.9, 2.445, 5.836], [4.989, 6.061, 5.488], [2.484, 8.095, 7.038], [5.465, 1.353, 0.009], [6.585, 9.937, 8.144], [10.004, 7.539, 7.037], [10.153, 5.998, 1.318], [7.827, 4.048, 3.058], [10.08, 2.656, 0.889], [7.121, 9.027, 4.686], [9.669, 9.205, 2.102], [0.196, 10.199, 9.338], [5.034, 6.674, 9.25], [8.962, 1.938, 7.897]]}}, "structure_relaxed_by_dft": {"cubic_cell_side_angstrom": 10.565, "positions_angstrom": {"Al": [[4.3, 6.28, 2.071], [7.458, 1.004, 2.221], [4.509, 10.265, 5.581], [3.349, 9.8, 8.981], [7.343, 1.912, 5.085], [2.347, 5.06, 0.416], [2.854, 2.359, 9.424], [2.348, 0.409, 0.786], [1.756, 4.132, 3.008], [8.206, 7.409, 9.493]], "Mg": [[2.125, 4.939, 7.919], [7.324, 6.897, 2.021], [4.684, 3.503, 3.679], [1.919, 8.073, 0.848], [1.75, 7.31, 3.95]], "O": [[2.115, 0.716, 9.478], [3.363, 9.909, 6.875], [1.198, 5.446, 4.041], [2.791, 10.549, 2.524], [5.026, 9.333, 4.136], [5.804, 0.169, 1.609], [5.052, 5.526, 3.575], [0.826, 8.61, 5.816], [6.546, 7.281, 5.427], [7.834, 3.573, 8.561], [10.503, 10.37, 3.626], [0.784, 4.231, 1.461], [0.388, 3.009, 3.759], [8.649, 0.06, 1.278], [1.473, 0.986, 5.405], [0.363, 7.661, 2.403], [10.473, 0.482, 7.58], [7.04, 2.232, 0.767], [9.878, 3.63, 7.122], [8.09, 8.381, 3.086], [6.618, 4.889, 1.634], [6.582, 2.257, 6.656], [3.394, 9.493, 0.309], [6.14, 9.978, 6.275], [9.117, 4.369, 0.31], [8.901, 5.683, 2.85], [2.826, 2.817, 3.669], [1.72, 8.96, 8.745], [8.831, 6.367, 8.206], [4.08, 8.152, 8.424], [6.345, 5.197, 6.88], [8.782, 7.371, 0.614], [8.352, 3.786, 5.017], [1.19, 6.588, 7.494], [1.7, 3.899, 6.333], [4.338, 1.332, 5.126], [3.102, 7.649, 2.48], [8.795, 2.412, 2.432], [5.403, 3.25, 9.532], [0.697, 9.696, 0.661], [3.611, 1.832, 0.431], [9.534, 5.987, 5.767], [6.448, 2.683, 3.627], [2.169, 3.935, 9.634], [5.541, 7.609, 1.708], [8.844, 1.311, 5.921], [3.292, 7.151, 5.461], [7.729, 0.706, 8.911], [1.186, 6.396, 0.155], [3.105, 4.843, 2.04], [1.12, 1.601, 1.459], [7.415, 0.409, 3.975], [10.062, 1.696, 9.722], [8.799, 8.993, 6.002], [6.681, 8.246, 9.071], [9.46, 8.677, 8.78], [3.564, 2.427, 7.791], [4.967, 0.149, 9.03], [4.119, 5.405, 7.937], [4.401, 4.004, 5.651], [3.881, 6.133, 0.205], [6.814, 5.975, 9.766]], "Sn": [[5.304, 3.534, 7.489], [4.458, 9.259, 2.202], [7.137, 4.093, 10.403], [1.442, 1.224, 3.416], [8.269, 4.875, 6.977], [10.267, 10.432, 5.665], [0.021, 4.291, 5.26], [2.9, 2.437, 5.832], [4.988, 6.062, 5.49], [2.477, 8.08, 7.037], [5.481, 1.354, 10.551], [6.605, 9.938, 8.134], [9.991, 7.541, 7.012], [10.16, 5.993, 1.319], [7.8, 4.062, 3.072], [10.071, 2.648, 0.901], [7.118, 9.031, 4.684], [9.668, 9.203, 2.104], [0.193, 10.189, 9.334], [5.032, 6.659, 9.249], [8.972, 1.949, 7.906]]}}, "run_times": ["melt and quench on the learned potential PET-MAD-S 1.6 (with VASP's single points, to correct its pressure), 6 runs (98 to 103 atoms): 2,832 to 5,328 s each on 16 vCPUs (AMD EPYC, Intel Xeon).", "r²SCAN+rVV10 relaxation in VASP, 6 runs (98 to 103 atoms): 426 to 1,554 s each on 16 vCPUs (AMD EPYC, Intel Xeon).", "r²SCAN response to a field in VASP, 4 runs (98 to 103 atoms): 1,098 to 2,413 s each on 16 vCPUs (AMD EPYC, Intel Xeon).", "r²SCAN+rVV10 force constants in VASP, 4 runs (98 to 103 atoms): 693 to 1,001 s each on 16 vCPUs (AMD EPYC).", "r²SCAN+rVV10 elastic constants in VASP, 6 runs (98 to 103 atoms): 1,275 to 1,619 s each on 16 vCPUs (AMD EPYC, Intel Xeon).", "HSE06 levels in VASP, 4 runs (98 to 103 atoms): 177 to 255 s each on 16 vCPUs (AMD EPYC, Intel Xeon).", "r²SCAN optical spectrum in VASP, 4 runs (98 to 103 atoms): 958 to 1,562 s each on 16 vCPUs (AMD EPYC, Intel Xeon)."]}